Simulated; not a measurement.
{"fragment": "O", "formula": "O", "covered_by": "(EtCp)*, 2 in the cell, or 1.2 a nm²", "abbreviations": {"EtCp": "ethylcyclopentadienyl, C7H9"}, "face": "Ir(111)", "about": "Part of a network of reactions for the thermal atomic layer deposition of Ir on itself. The slab was cut from the crystal at rev-vdW-DF2's lattice (a = 3.859 Å), and is 11.1 Å thick, with its lowest 67% of atoms held. In rev-vdW-DF2's tests of this slab with Cl, CO and an adatom, a finer k-mesh than the energies' moved an energy of adsorption by up to 0.02 eV (1.0%), a wider cell (where the site was the same) by 0.05 eV (2.3%), and more held layers by 0.06 eV (2.9%), where the percentages are of those energies' mean size.", "method": "Plane-wave PAW DFT in our DFT code. rev-vdW-DF2 made the structures and vibrations, from starts that learned potentials proposed, and r²SCAN+rVV10, optB88-vdW and RPBE are single points on those structures. optB88-vdW is close kin to rev-vdW-DF2, so their agreement shows little. RPBE has no dispersion, so it binds large fragments too weakly, to the slab and to each other. A star marks what is adsorbed. Energies are electronic, with no zero-point energy unless they say so. PET-MAD ran with D3 dispersion. The slab is Ir150, with its lowest 100 atoms held, in a cell of 1.61 nm² by 30 Å, with a dipole correction. Its k-mesh is 2×2 shifted for structures and 3×3 shifted for energies, which are extrapolated from a Gaussian smearing of 0.2 eV. Each energy had a search for lower electronic states. rev-vdW-DF2's also tested for a magnet, and the other methods have spin only where it found one. In a bond or a structure the slab's atoms are marked (s) and the layer's (l), and z is from the slab's highest atom under the layer alone. Atoms count as bonded within 1.22 times the sum of their covalent radii plus 0.1 Å, and hollows of different stacking aren't told apart. Wavenumbers are with the slab held still, so by the reduced mass the stretch of a bond to one of its atoms is too low, by up to about half where that atom is much the lighter. The layer is held still too, so the stretch of a heavy atom's bond to one of its light atoms can be several times too low. The layer's copies are spectators, and whatever the equation names is added to them. Every structure has that same count, which stay whole on the slab but are arranged anew, and its energy is taken against the layer alone, as its own search arranged it, which needn't be the lowest way. What is added can squeeze the spectators into the rest of a small cell, which can cost more than on a wide face at this coverage. Only a metal atom that is added, bare or in a complex, may bond to spectators, and not if one of its ligands is their like. Any other bond to one counts as another species, and so as another step. Whether such a layer would form, or last at a process's temperature, isn't tested here.", "the_layer_alone_in_rev-vdW-DF2": {"copies_by_their_bonds": {"C to 1 Ir (×5)": 2}}, "known_errors": ["Against 9 binding energies of H, O and small molecules on Ru, Rh and Ir, derived from measurements, the mean absolute error was 0.33 eV (29% of the mean size) in rev-vdW-DF2, 0.49 (43%) in r²SCAN+rVV10, 0.33 (29%) in optB88-vdW and 0.29 (25%) in RPBE. In rev-vdW-DF2, all of them were too strong. RPBE's error is mostly that of NH₃ and two alkanes, which it binds too weakly or not at all. In rev-vdW-DF2, 7 differences between them of over 0.2 eV (0.61 on average) were 25% off, and 100% had the right sign. So rev-vdW-DF2 missed our pass mark (0.2 eV and 25%, with differences under 50% off and 85% right in sign). Trends between faces are barely tested. No measured case had a halogen, a precursor or a large ligand, or was on Mo or a compound.", "That check is of clean faces. Among spectators only two values were checked, water's binding among O on Ru and CO's barrier to burning among O on Rh (with 0.44 of a layer, against the measured 0.5), and the mean absolute error was 0.18 eV (20% of the mean size) in rev-vdW-DF2, 0.33 (37%) in r²SCAN+rVV10, 0.18 (21%) in optB88-vdW and 0.27 (30%) in RPBE. These are too few for a pass.", "A lower arrangement may exist. A fragment that is no step's reactant has seldom had such a start.", "Of 161 random states and tops on covered faces, a search twice as long from another seed found one lower by over 0.1 eV for 29 (18%), by 1.12 eV at most, and only a higher one for 25. It found one for 1 of the 2 that had none.", "In 14 random cases with no spin in the narrower cells, VASP's r²SCAN+rVV10 gave the saddles' heights over their two ends within 0.008 eV of this program's on average (1.0% of their mean size), and 0.04 eV at worst."], "search": "The learned potential PET-MAD relaxed 56 starts, and then 32 changes to the lowest. Another learned potential relaxed the lowest again. DFT relaxed 4 of the proposed structures.", "reaction": "H2O(g) → O* + H2(g)", "its_energy_eV": {"covered": {"rev-vdW-DF2": 0.46, "r²SCAN+rVV10": 0.45, "optB88-vdW": 0.41, "RPBE": 0.9, "range": "0.49 eV, 88% of their mean size (0.05 eV without RPBE)", "signs": "agree"}, "clean": {"rev-vdW-DF2": 0.44, "r²SCAN+rVV10": 0.42, "optB88-vdW": 0.4, "RPBE": 0.85}}, "rise_from_the_clean_face_eV": {"rev-vdW-DF2": 0.02, "r²SCAN+rVV10": 0.03, "optB88-vdW": 0.01, "RPBE": 0.05, "range": "0.04 eV, of values near zero (0.02 eV without RPBE)", "signs": "too near zero to tell"}, "in_rev-vdW-DF2": {"bonded": "O to 3 Ir", "bonded_on_the_clean_face": "O to 3 Ir", "bonds_to_the_slab_Å": {"O1–Ir(s)": [2.05, 2.05, 2.05]}, "bader_charge_e": -0.78, "work_function_eV": {"the_layer_alone": 4.25, "with_it": 4.29}, "wavenumbers_cm-1": "341 345 489", "to_the_nearest_spectators_Å": ["O1–H(l) 4.11", "O1–H(l) 4.63"], "structure_Å": "O1 0.00 0.00 1.12; Ir(s) 0.00 -1.60 -0.17; Ir(s) -1.38 0.81 -0.17; Ir(s) 1.39 0.80 -0.16; H(l) 2.48 2.97 2.51; H(l) 2.88 -3.37 2.46"}, "notes": ["Some of the clean face's values are from a cell of another width."], "run_times": ["a search for a fragment's layers with the learned potential PET-MAD (262 atoms): 4,219 s on 16 vCPUs (AMD EPYC).", "anneals by molecular dynamics, and relaxations with a learned potential, and not DFT (182 atoms): 118 s on one shared H100.", "relaxations with a learned potential, and not DFT, 2 runs (182 to 183 atoms): 1 to 2 s each on one shared H100.", "rev-vdW-DF2 relaxation of a slab in our DFT code, 9 runs (182 to 183 atoms): 279 to 1,086 s each on 16 vCPUs (AMD EPYC, Intel Xeon).", "a run of our DFT code that needed more memory, 3 runs (182 to 183 atoms): 237 to 380 s each on 16 vCPUs (AMD EPYC).", "rev-vdW-DF2 single point on a slab in our DFT code, with a search for lower electronic states, 3 runs (182 to 183 atoms): 706 to 2,561 s each on 32 vCPUs (AMD EPYC, Intel Xeon).", "a search for a fragment's poses with the learned potential PET-MAD (151 atoms): 61 s on 16 vCPUs (AMD EPYC).", "a search for a fragment's poses among spectators with the learned potential PET-MAD (183 atoms): 469 s on 16 vCPUs (Intel Xeon).", "r²SCAN+rVV10 single point on a slab in our DFT code, with a search for lower electronic states, 2 runs (182 to 183 atoms): 660 to 803 s each on 16 vCPUs (AMD EPYC).", "optB88-vdW single point on a slab in our DFT code, with a search for lower electronic states, 2 runs (182 to 183 atoms): 876 to 929 s each on 16 vCPUs (Intel Xeon).", "RPBE single point on a slab in our DFT code, with a search for lower electronic states, 2 runs (182 to 183 atoms): 201 to 271 s each on 16 vCPUs (AMD EPYC, Intel Xeon).", "rev-vdW-DF2 single point on a slab in our DFT code, with a search for lower electronic states (182 atoms): 318 s on 16 vCPUs (Intel Xeon).", "rev-vdW-DF2 force constants of an adsorbate by finite differences in our DFT code (183 atoms): 341 s on 16 vCPUs (AMD EPYC)."]}